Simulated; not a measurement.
{"formula": "Sr2Co2Si2C", "space_group": "C2/m", "property": "Bader charges", "method": {"name": "r²SCAN, with Bader's analysis of the density", "program": "our DFT code", "known_error": "In our tests on over 100 crystals, our DFT code's and VASP's mean charges of an element differed by 0.01 e in the median, and by about 0.3 e at most, in perchlorates, where our DFT code's match a calculation with all the electrons."}, "notes": ["A Bader charge is not an oxidation state: in a salt it's usually smaller, and in an alloy it also counts how the atoms share the space.", "Our own script averages the atoms' charges, and gives any maximum of the density on a bond between two like atoms of a non-metal or metalloid to those atoms.", "Electrons between the atoms, as in an electride, count as an atom's unless the density has a maximum there.", "The remaining notes are on the crystal's structure and ground state.", "r²SCAN puts the magnetic metals Cr, Fe and Co too low in energy beside many of their compounds, so one that has been made can seem unstable, most of all where that element is among its competing phases."], "caution": "The crystal's structure or ground state is in some doubt; see the notes after the results.", "structure": {"cell": {"a": 11.077, "b": 4.019, "c": 7.218, "beta": 126.81}, "sites": [["Sr", "4i", 0.4429, 0, 0.6891], ["Co", "4i", 0.1824, 0, 0.0761], ["Si", "4i", 0.2, 0, 0.7773], ["C", "2a", 0, 0, 0]], "relaxed_in": "r²SCAN", "starting_structure": "a calculated one from the Alexandria database"}, "values": {"mean_charges_e": {"Sr": 1.37, "Co": -0.39, "Si": -0.44, "C": -1.07}, "mean_basin_volumes_Å3": {"Sr": 18.5, "Co": 15.5, "Si": 23.2, "C": 14.3}}, "ground_state": {"method": "r²SCAN", "program": "our DFT code", "energy_above_hull_meV_per_atom": 72, "magnetic_order": "antiferromagnetic", "kind_of_order_is_decided_in_this_method": false}, "notes_on_the_results": {"notes": ["The remaining notes are on the crystal's structure and ground state.", "The magnetic order is undecided, since the lowest states are too close to rank with confidence. DFT often gives a metal weak moments that the real one lacks, so this one's may not be real."]}, "run_times": {"this_property": ["Our DFT code, r²SCAN single point with Bader charges (14 atoms, 336 k-points, spin-polarised): 38 s on 16 vCPUs (AMD EPYC)."]}}